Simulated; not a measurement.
{"formula": "Bi3TiNbO9", "space_group": "P2_1", "property": "elastic stiffness", "method": {"name": "r²SCAN, from the stresses under strains of about 1% with the atoms relaxed, at 0 K", "program": "dft", "known_error": "In our tests of r²SCAN on semiconductors and insulators without moments, the bulk modulus was typically 6% from the measured one (167 crystals), and the shear modulus 4%, mostly too high (57)."}, "notes": ["The constants are the independent ones, in Voigt's notation, with x along a and y in the plane of a and b.", "The first three moduli are a polycrystal's, as Hill's means of Reuss's and Voigt's bounds, and they give the sound speeds and the Debye temperature. The hydrostatic bulk modulus is a single crystal's, in the limit of zero pressure. The minimum conductivity is Cahill's estimate of what vibrations alone would carry in the same solid fully disordered, at high temperature, and isn't the crystal's.", "An elastically stable crystal can still have unstable vibrations.", "The values leave out spin–orbit coupling.", "The remaining notes are on the crystal's structure and ground state.", "With spin–orbit coupling a gap in r²SCAN is usually too narrow, so it needn't be nearer the real one than the gap without."], "values": {"bulk_modulus_GPa": 74.0, "shear_modulus_GPa": 53.6, "young_modulus_GPa": 130, "poisson_ratio": 0.21, "elastically_stable": true, "elastic_constants_GPa": {"C11": 184, "C12": 10.4, "C13": 61.9, "C22": 142, "C23": 40.2, "C33": 123, "C44": 53.5, "C55": 66.6, "C66": 46.2, "C15": -4.3, "C25": -3.0, "C35": -0.7, "C46": 1.9}, "density_g_per_cm3": 8.11, "hydrostatic_bulk_modulus_GPa": 73.2, "bulk_modulus_bounds_GPa": [73.2, 74.8], "shear_modulus_bounds_GPa": [51.6, 55.7], "universal_anisotropy_index": 0.41, "bulk_over_shear_modulus": 1.38, "young_moduli_along_x_y_z_GPa": [152, 128, 92.2], "linear_compressibilities_along_x_y_z_per_TPa": [3.6, 5.52, 4.53], "longitudinal_sound_speed_km_per_s": 4.24, "transverse_sound_speed_km_per_s": 2.57, "mean_sound_speed_km_per_s": 2.84, "debye_temperature_K": 357, "minimum_lattice_thermal_conductivity_W_per_m_K": 0.93}, "structure": {"cell": {"a": 5.398, "b": 5.459, "c": 12.936, "beta": 101.56}, "sites": [["Bi", "2a", 0.0239, -0.0077, 0.1], ["Bi", "2a", 0.2587, 1, 0.4989], ["Bi", "2a", 0.43, 0.9779, 0.8978], ["Ti", "2a", 0.333, 0.5506, 0.6745], ["Nb", "2a", 0.1662, 0.5527, 0.3247], ["O", "2a", 0.0331, 0.5564, 0.1819], ["O", "2a", 0.0304, 0.7925, 0.6309], ["O", "2a", 0.0959, 0.2942, 0.6327], ["O", "2a", 0.2386, 0.7611, -0.0006], ["O", "2a", 0.2602, 0.2611, -0.0001], ["O", "2a", 0.3257, 0.5961, 0.4998], ["O", "2a", 0.3404, 0.5723, 0.8134], ["O", "2a", 0.3676, 0.8733, 0.33], ["O", "2a", 0.4708, 0.3715, 0.3302]], "relaxed_in": "r²SCAN", "starting_structure": "a calculated one from the Materials Project"}, "ground_state": {"method": "r²SCAN", "program": "dft", "energy_above_hull_meV_per_atom": 0, "magnetic_order": "none"}, "notes_on_the_results": {"notes": ["The remaining notes are on the crystal's structure and ground state.", "Without spin–orbit coupling, a wide gap in r²SCAN of an oxide of Bi is typically within about 10% of the measured edge of absorption."]}, "run_times": {"this_property": ["r²SCAN relaxation in a fixed cell for the elastic constants, 9 runs (28 atoms, 60 k-points): from 20 s (4 steps) to 2.1 min (10 steps) on 16 vCPUs (AMD EPYC), summing to 12 min."]}}